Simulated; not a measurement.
{"material": "amorphous B₅₅H₂₃N₁₆C₆ at 2.103 g/cm³", "family": "covalent amorphous films", "design": {"base": "B", "second": "N", "second_percent": 16, "third": "H", "third_percent": 23, "fourth": "C", "fourth_percent": 6, "packing": 82}, "nominal_atomic_percent": {"B": 55.0, "C": 6.0, "H": 23.0, "N": 16.0}, "method": "One cell of this glass, which learned potentials quenched from the melt and DFT then relaxed. One cell's values scatter about the glass's. Springs hindered gas molecules from forming while it was hot, and where there is Si they also hinder any O from bonding to C or H. The density is an input. So fast a quench leaves far more dangling bonds than a real film has, and the composition may really crystallise or unmix. VASP then calculated the cells in r²SCAN+rVV10 at one k-point, without spin. A cell counts as relaxed if no force is over 0.15 eV/Å. A learned potential proposes how the ions follow a strain or a field, and directions in which it slides are pinned. That can leave one cell's modulus a fifth too high. The moduli are Voigt's averages, an upper bound. Neighbours are counted within 0.4 Å of the sum of their covalent radii but not across four-membered rings, and their means are over the atoms other than hydrogen. The mean bond length averages each kind of bond's median, and leaves out bonds to hydrogen. The formation energy is from the elements' crystals and molecules, whose runs had their own cutoff and k-meshes, with no correction. The electrons' responses are plain r²SCAN's. The spectrum is of independent electrons on a finer mesh, with the empty bands raised by HSE06's shift. The index is at 633 nm, from ε∞ in a finite field, with that spectrum's dispersion. A defect's absorption can pull a cell's index below √ε∞.", "check_against_measurements": {"summary": "Against measurements on deposited films, at their measured densities, this method's mean error, and its root-mean-square error in a change, were: Young's modulus 15% high and 31% (9 cases, and 4 with no value); index 31% high and 76% (10 cases, and 7 with no value); dielectric constant κ 4% low and 23% (13 cases, and 1 with no value). Over amorphous materials of all sorts, they were 1% high and 2% for 50 bond lengths, and 1% high and 13% for 53 coordination numbers. The index did no better than predicting no change. No formation energy or thermal conductivity was compared.", "properties": {"Young's modulus": {"bar": "missed, with an error in a change of 31%, against a bar of 22% and 143% for predicting no change", "least_change_taken_as_resolved": "37%"}, "dielectric constant κ": {"bar": "missed, with an error in a change of 23%, against a bar of 15% and 40% for predicting no change", "least_change_taken_as_resolved": "27%"}, "mean bond length": {"bar": "missed, with an error in a change of 2.7% among films, against a bar of 2% and 22% for predicting no change", "least_change_taken_as_resolved": "4%"}, "mean coordination number": {"bar": "missed, with an error in a change of 13% (15% among films), against a bar of 10% and 69% for predicting no change", "least_change_taken_as_resolved": "17%"}}, "failed": {"refractive index": "an error in a change of 76%, against a bar of 3.5% and 18% for predicting no change"}}, "atoms_in_the_cell": {"B": 66, "C": 7, "H": 27, "N": 19}, "density_g_per_cm3": 2.103, "youngs_modulus_gpa": 232.623, "mean_coordination": 4.598, "mean_bond_length_angstrom": 1.68, "formation_energy_ev_per_atom": -0.268, "pressure_gpa": 2.288, "static_dielectric_constant": 7.277, "refractive_index": 2.657, "bulk_modulus_gpa": 140.868, "shear_modulus_gpa": 94.966, "electronic_dielectric_constant": 5.678, "hse06_gap_between_levels_at_gamma_ev": 1.957, "failures": [], "structure_from_the_learned_potential": {"cubic_cell_side_angstrom": 9.515, "positions_angstrom": {"B": [[4.393, 8.233, 1.779], [2.569, 7.482, 7.653], [9.462, 0.446, 7.094], [3.029, 9.334, 7.088], [7.755, 7.91, 1.205], [6.987, 5.08, 1.339], [5.804, 7.563, 8.693], [9.417, 8.252, 6.497], [3.175, 4.811, 2.314], [5.237, 8.551, 5.134], [5.058, 7.222, 0.639], [3.249, 6.909, 0.884], [8.886, 7.218, 3.92], [4.912, 4.109, 0.692], [4.582, 0.388, 1.668], [6.119, 7.465, 2.162], [8.91, 8.299, 8.159], [1.666, 0.029, 9.498], [1.97, 0.099, 4.507], [2.373, 1.813, 4.956], [0.985, 1.52, 8.118], [7.075, 5.036, 5.322], [1.845, 8.315, 3.424], [2.97, 7.54, 2.534], [3.522, 0.87, 3.915], [2.523, 7.96, 5.008], [0.302, 4.411, 5.278], [1.131, 6.911, 4.382], [3.351, 3.171, 4.202], [7.179, 8.97, 2.463], [3.812, 3.972, 7.994], [1.506, 9.073, 6.07], [1.253, 3.913, 2.903], [3.11, 8.899, 8.701], [6.3, 4.183, 7.759], [9.249, 6.808, 5.505], [8.528, 2.732, 7.372], [1.931, 1.103, 6.705], [7.053, 0.431, 6.479], [7.399, 8.07, 9.007], [7.297, 0.091, 0.695], [5.806, 3.905, 3.294], [8.655, 5.14, 7.263], [2.583, 3.266, 5.925], [0.834, 6.954, 8.136], [1.281, 4.25, 7.636], [9.086, 4.038, 8.925], [6.126, 9.288, 8.691], [2.315, 3.967, 0.478], [5.606, 0.818, 0.41], [0.482, 8.153, 9.507], [2.659, 1.018, 8.298], [8.122, 8.133, 5.154], [9.506, 0.285, 8.908], [6.706, 6.678, 0.501], [6.258, 0.816, 1.976], [4.581, 8.882, 0.036], [8.377, 4.219, 3.238], [5.496, 9.121, 2.903], [0.636, 0.087, 3.303], [2.119, 7.635, 9.309], [1.317, 7.368, 6.235], [9.309, 4.209, 0.981], [8.512, 8.864, 3.555], [0.273, 8.052, 2.713], [4.969, 3.787, 5.746]], "C": [[4.077, 7.439, 5.078], [4.928, 0.265, 4.264], [8.482, 1.047, 0.325], [8.321, 1.447, 6.441], [8.586, 5.358, 5.818], [9.323, 7.579, 1.309], [6.748, 8.516, 5.777]], "H": [[4.222, 6.297, 0.279], [8.248, 6.38, 3.388], [4.18, 6.655, 5.825], [9.135, 0.253, 4.249], [6.118, 6.622, 2.998], [4.049, 9.456, 6.51], [2.582, 1.086, 1.95], [6.664, 7.84, 6.629], [9.471, 6.504, 1.252], [6.173, 1.641, 7.884], [8.728, 1.685, 5.448], [5.638, 1.07, 4.475], [5.477, 1.897, 9.474], [8.969, 1.457, 1.208], [1.591, 5.894, 4.056], [6.555, 1.871, 2.434], [4.287, 6.894, 4.145], [1.721, 0.415, 1.088], [6.495, 6.0, 4.917], [8.021, 1.903, 9.353], [1.331, 2.073, 4.437], [3.694, 2.222, 2.155], [0.677, 1.056, 2.622], [3.468, 1.782, 8.692], [7.258, 3.101, 4.526], [5.395, 7.007, 7.74], [3.418, 6.689, 7.465]], "N": [[3.828, 3.602, 6.605], [0.301, 5.436, 8.099], [3.007, 6.174, 2.153], [3.578, 3.973, 1.164], [7.832, 4.011, 7.982], [5.837, 4.321, 1.831], [8.252, 4.583, 1.869], [0.293, 2.914, 8.083], [3.51, 1.231, 2.363], [4.793, 3.531, 4.29], [7.141, 3.975, 4.005], [5.136, 4.106, 8.716], [0.146, 4.004, 3.838], [6.207, 0.689, 7.561], [2.6, 3.994, 3.366], [2.462, 4.145, 8.568], [1.418, 4.11, 6.143], [1.127, 3.932, 1.431], [6.148, 4.289, 6.341]]}}, "structure_relaxed_by_dft": {"cubic_cell_side_angstrom": 9.515, "positions_angstrom": {"B": [[4.414, 8.225, 1.743], [2.607, 7.733, 7.572], [9.322, 0.335, 7.169], [3.157, 9.48, 7.11], [7.742, 7.899, 1.222], [7.006, 5.092, 1.282], [5.877, 7.459, 8.656], [9.483, 8.146, 6.604], [3.195, 4.805, 2.287], [5.241, 8.512, 5.121], [5.082, 7.262, 0.6], [3.261, 6.941, 0.852], [8.889, 7.146, 3.913], [4.908, 4.108, 0.668], [4.597, 0.402, 1.694], [6.125, 7.457, 2.154], [8.883, 8.336, 8.2], [1.647, 0.155, 9.446], [1.928, 0.105, 4.575], [2.363, 1.86, 4.947], [0.951, 1.436, 8.039], [7.099, 5.043, 5.318], [1.907, 8.295, 3.402], [3.036, 7.527, 2.528], [3.52, 0.877, 3.914], [2.567, 7.904, 4.968], [0.292, 4.436, 5.281], [1.139, 6.92, 4.337], [3.404, 3.204, 4.151], [7.17, 8.931, 2.483], [3.832, 4.016, 7.964], [1.659, 9.009, 6.163], [1.254, 3.927, 2.886], [3.148, 9.016, 8.725], [6.31, 4.175, 7.738], [9.238, 6.802, 5.514], [8.477, 2.635, 7.305], [2.01, 1.141, 6.64], [7.001, 0.365, 6.467], [7.404, 8.021, 8.995], [7.284, 0.096, 0.772], [5.823, 3.964, 3.245], [8.71, 5.118, 7.34], [2.546, 3.248, 5.989], [0.764, 7.069, 8.079], [1.411, 4.618, 7.613], [8.936, 3.555, 8.961], [6.12, 9.275, 8.725], [2.314, 4.0, 0.452], [5.651, 0.831, 0.446], [0.512, 8.206, 0.05], [2.665, 1.119, 8.274], [8.093, 8.122, 5.142], [9.458, 0.282, 8.934], [6.734, 6.65, 0.462], [6.244, 0.815, 2.041], [4.566, 8.972, 0.11], [8.403, 4.304, 3.188], [5.474, 9.086, 2.923], [0.682, 0.062, 3.387], [2.119, 7.755, 9.293], [1.343, 7.376, 6.192], [9.304, 4.118, 0.928], [8.496, 8.802, 3.558], [0.305, 8.028, 2.765], [4.98, 3.804, 5.719]], "C": [[4.102, 7.376, 5.058], [4.894, 0.24, 4.298], [8.478, 1.029, 0.402], [8.247, 1.355, 6.396], [8.599, 5.35, 5.871], [9.318, 7.602, 1.332], [6.717, 8.46, 5.774]], "H": [[4.216, 6.363, 0.169], [8.284, 6.273, 3.403], [4.229, 6.628, 5.845], [8.673, 9.335, 4.699], [6.091, 6.596, 2.972], [4.148, 9.515, 6.483], [2.582, 1.037, 1.951], [6.625, 7.765, 6.612], [9.483, 6.521, 1.239], [6.011, 1.601, 7.803], [8.714, 1.567, 5.415], [5.595, 1.064, 4.508], [5.544, 1.918, 9.513], [9.0, 1.412, 1.283], [1.616, 5.892, 4.044], [6.506, 1.862, 2.547], [4.337, 6.785, 4.16], [1.653, 0.602, 1.024], [6.531, 6.024, 4.926], [7.961, 1.893, 9.476], [1.327, 2.173, 4.465], [3.644, 2.227, 2.117], [0.699, 1.048, 2.717], [3.41, 1.93, 8.707], [7.297, 3.143, 4.416], [5.411, 6.933, 7.708], [3.447, 6.936, 7.352]], "N": [[3.828, 3.606, 6.578], [0.364, 5.581, 8.09], [3.02, 6.162, 2.113], [3.574, 3.947, 1.144], [7.833, 3.944, 7.96], [5.844, 4.329, 1.79], [8.281, 4.596, 1.794], [0.169, 2.715, 8.074], [3.5, 1.234, 2.373], [4.822, 3.556, 4.254], [7.162, 4.058, 3.971], [5.14, 4.118, 8.686], [0.154, 4.037, 3.832], [6.161, 0.63, 7.566], [2.611, 4.005, 3.362], [2.483, 4.266, 8.542], [1.422, 4.156, 6.184], [1.135, 3.924, 1.402], [6.152, 4.315, 6.321]]}}, "run_times": ["melt and quenches on learned NEPs in LAMMPS, and an anneal on PET-MAD-S 1.6, 6 runs (117 to 122 atoms): 5,975 to 8,356 s each on 4 vCPUs (AMD EPYC).", "r²SCAN+rVV10 relaxation in VASP, 6 runs (117 to 122 atoms): 260 to 1,216 s each on 16 vCPUs (AMD EPYC, Intel Xeon).", "r²SCAN response to a field in VASP, 4 runs (117 to 119 atoms): 479 to 928 s each on 16 vCPUs (AMD EPYC, Intel Xeon).", "r²SCAN+rVV10 force constants in VASP, with no result: 446 s on 16 vCPUs (AMD EPYC).", "r²SCAN+rVV10 elastic constants in VASP, 5 runs (117 to 119 atoms): 442 to 1,769 s each on 16 vCPUs (AMD EPYC, Intel Xeon).", "HSE06 levels in VASP, 4 runs (117 to 119 atoms): 48 to 105 s each on 16 vCPUs (AMD EPYC, Intel Xeon).", "r²SCAN optical spectrum in VASP, 4 runs (117 to 119 atoms): 236 to 352 s each on 16 vCPUs (AMD EPYC, Intel Xeon).", "r²SCAN+rVV10 force constants in VASP, 3 runs (119 atoms): 477 to 796 s each on 16 vCPUs (AMD EPYC, Intel Xeon).", "r²SCAN+rVV10 elastic constants in VASP, with no result: 386 s on 16 vCPUs (Intel Xeon)."]}